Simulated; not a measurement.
{"formula": "Cs3Ce2AgSe6", "space_group": "C2/m", "property": "band gap", "method": {"name": "HSE06, without phonons or spin–orbit coupling, but for the values that name the coupling", "program": "dft", "known_error": "In our three tests on gaps that end in an empty f level, HSE06 without spin–orbit coupling lay 0 to 1.1 eV above the measured optical gap."}, "notes": ["HSE06's band edges were sought on its k-mesh, at points where the ground state's bands lie at or near their edges, and where its own levels pointed to a narrower gap. So a place that symmetry doesn't fix is usually taken from those bands, and is only rough.", "Coordinates of k are in the reciprocal axes of the conventional cell.", "The remaining notes are on the crystal's structure and ground state.", "r²SCAN leaves the 4f electron of trivalent Ce at the Fermi level, which can make an insulator a metal. A partly filled 4f shell has several states in r²SCAN, and a calculation can end in one that is up to 0.1 eV per atom above the lowest."], "caution": "The crystal's structure or ground state is in some doubt; see the notes after the results.", "structure": {"cell": {"a": 7.346, "b": 12.81, "c": 8.616, "beta": 106.19}, "sites": [["Cs", "2a", 0, 0, 0], ["Cs", "4g", 0, 0.3431, 0], ["Ag", "2d", 0, 0.5, 0.5], ["Ce", "4h", 0, 0.1672, 0.5], ["Se", "4i", 0.2183, 0, 0.6819], ["Se", "8j", 0.2373, 0.3251, 0.6906]], "relaxed_in": "r²SCAN+rVV10", "starting_structure": "a calculated one from the Alexandria database"}, "values": {"band_gap_eV": 1.53, "gap_type": "indirect, but nearly direct", "valence_top_at": "near k = (0.17, 0, −0.33)", "conduction_bottom_at": "Γ", "least_direct_gap_eV": 1.55, "least_direct_gap_at": "near k = (0.16, 0, −0.34)", "band_gap_with_spin_orbit_eV": 1.45}, "ground_state": {"method": "r²SCAN+rVV10", "program": "dft", "energy_above_hull_meV_per_atom": 77, "band_gap_eV": 0.79, "magnetic_order": "none"}, "notes_on_the_results": {"notes": ["At their nearest, the two edges' k-points lie 0.25 Å⁻¹ apart.", "The gap with spin–orbit coupling is HSE06's, less the 0.08 eV that the coupling takes from the gap in r²SCAN on this structure.", "The remaining notes are on the crystal's structure and ground state.", "Its Ce comes out tetravalent, with no moment, which is doubtful in a compound without N, O, F or Cl: in our tests Ce was trivalent in all 30 such compounds that had a gap and a measured structure, though most of their formulas ask for that. So the real crystal, if it exists, may have moments on Ce, and then a narrower gap or none, whatever the method's usual error."]}, "run_times": {"this_property": ["HSE06 single point with band energies (12 atoms, 45 k-points, bands at 9 k-points): 7.8 min on 16 vCPUs (Intel Xeon).", "r²SCAN single point, 2 runs (12 atoms): 18 s (3×3×3 k-mesh) and 38 s (100 k-points) on 4 vCPUs (Intel Xeon).", "r²SCAN single point with band energies, 2 runs (12 atoms, 80 k-points): 20 s (bands at 49 k-points) and 32 s (bands at 111 k-points) on 16 vCPUs (Intel Xeon).", "r²SCAN+SOC single point with band energies (12 atoms, 45 k-points, with a search for the band edges over many further k-points): 29 s on 16 vCPUs (Intel Xeon).", "Together these used 2.5 vCPU-hours.", "Of these, the runs added for a study of the band edges with spin–orbit coupling (methods run: r²SCAN, r²SCAN+SOC) used 25 vCPU-minutes.", "A calculation may also rest on runs that weren't added for it."]}}